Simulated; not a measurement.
{"formula": "PuNiAs", "space_group": "P6_3/mmc", "property": "optical response and colour of a metal", "method": {"name": "r²SCAN", "program": "dft", "known_error": "In our tests on 21 metals, its reflectance near 633 nm missed the measured one by 4 percentage points in the median, but by 19 to 28 in copper, TiN and AuAl₂, and in an earlier test by 38 in VN."}, "notes": ["The spectrum is that of independent particles, without local fields or spin–orbit coupling. The free electrons' damping isn't calculated, but taken as 0.1 eV. The transitions between bands are smeared by 0.1 eV, and their lifetimes, which would smooth peaks and dips, are left out.", "A reflectance is a flat surface's at normal incidence, and the colour is that of its mirror reflection in daylight. They and ε are means over polarisations. The film is free-standing and has that mean ε, and the sunlight is AM1.5G. The sphere is far smaller than the wavelength, and a value for a range is a mean over photon energy. The dip is the lowest clear local minimum from 390 to 750 nm, and its place is only rough.", "These are the figures of the magnetic order that is given, and can change much with that order. The plasma energy and colour can be far off if the moments are false. Correlation, which makes the electrons of a narrow f band heavier, is left out, so the real plasma energies are probably lower. r²SCAN misplaces the f levels of Pu, so the transitions from or to them are unreliable.", "The lowest plasmon is taken as the first energy at which ε₁ rises through zero with an ε₂ under 2, or under 5 if that zero is sharp. The strongest peak of energy loss can lie far higher. Over 8 eV ε₁ often grazes zero, so the plasmon can be many eV wide, and another zero could have counted. Its energy hasn't been tested against measurement.", "The remaining notes are on the crystal's structure and ground state.", "A partly filled 5f shell has several states in r²SCAN, and a calculation can end in one that is up to 0.1 eV per atom above the lowest, with another gap and another ranking of the magnetic orders. In our tests, r²SCAN's volumes for metals with moments on plutonium ran from 6% too small to 10% too large.", "The ground state's moments on plutonium are the spins alone, without the orbital moments that spin–orbit coupling brings. The real moments on plutonium, and their order, may be quite different, and in many such metals they vanish.", "DFT can miss strong correlation in the 5f bands of plutonium, so the real states at the Fermi level may be quite different.", "r²SCAN can give a metal moments that are too large, or that the real one lacks, and can choose the wrong order."], "caution": "The crystal's structure or ground state is in some doubt; see the notes after the results.", "values": {"unscreened_plasma_energy_of_free_electrons_eV": 1.57, "polarisation_of_plasmon_and_onset": "none, as they are those of the mean ε", "lowest_plasmon_eV": 15.27, "interband_onset_eV": null, "reflectance_percent": {"450 nm": 44, "550 nm": 45, "633 nm": 49, "650 nm": 49}, "permittivity_at_633_nm": {"ε1": 3.6, "ε2": 18}, "dip_in_reflectance": {"wavelength_nm": 490, "reflectance_percent": 41}, "interband_ε2": {"0.5 eV": 20, "0.75 eV": 15, "1 eV": 26, "1.25 eV": 16, "1.5 eV": 23, "2 eV": 17, "3 eV": 11, "5 eV": 8.2}, "colour_CIELAB": {"L*": 72, "a*": 3, "b*": 1, "C*": 4}, "sunlight_absorbed_by_an_opaque_piece_percent": 53, "daylight_through_a_10_nm_film_percent": 31, "width_of_hyperbolic_range_eV": 0.0, "absorption_of_a_small_sphere_in_water_um2_per_um3": {"400 to 700 nm": 15, "700 to 1350 nm": 4.4}, "mean_interband_ε2_from_800_to_2500_nm": 20}, "structure": {"cell": {"a": 4.081, "c": 7.823}, "sites": [["Pu", "2a", 0, 0, 0], ["Ni", "2c", "1/3", "2/3", 0.25], ["As", "2d", "1/3", "2/3", 0.75]], "relaxed_in": "r²SCAN", "starting_structure": "a calculated one from the Open Quantum Materials Database"}, "ground_state": {"method": "r²SCAN", "program": "dft", "energy_above_hull_meV_per_atom": 0, "magnetic_order": "ferrimagnetic"}, "notes_on_the_results": {"notes": ["The free electrons' plasma energy is 1.57 eV (1.5 across c and 1.6 along c). The mean ε₁ first rises through zero at 0.20 eV, but with an ε₂ of 58 that is too damped to count as a plasmon. The lowest zero that is sharp, or has little loss, is the plasmon at 15.27 eV.", "Up to 8 eV, the mean ε₂ of the transitions between bands has local peaks of 31 at 0.9 eV and 23 at 1.6 eV. It is already over 1 at 0.3 eV, the lowest energy that is looked at, so no onset is given. A clear window, in which it stays under 1 just above the plasmon, is looked for only where the plasmon lies under 5 eV.", "At 633 nm, depending on the polarisation, it reflects 50% across c and 46% along c, a contrast of 4 points.", "The absorption of a small sphere of it in water has no strong, clear peak between 0.5 and 5 eV, but rises to 46 μm² per μm³ by 5 eV. The sphere's plasmon needs ε₁ near −3.5 and a small ε₂.", "From 6.60 eV to 7.32 eV, ε₁ is negative for one polarisation and positive for another, and that is the widest of several such stretches. But to count as hyperbolic it has to be larger in size than ε₂ in both, and no such range is 0.05 eV wide. Within that stretch it comes nearest at 6.71 eV, where ε is −0.60 + 8.9i across c and 0.52 + 8.2i along c.", "The remaining notes are on the crystal's structure and ground state.", "Learned potentials relaxed some other structures of this formula and put them higher, and DFT didn't calculate them, so one may still be lower.", "Spin–orbit coupling takes the ground state's density of states at the Fermi level from 0.36 to 1.75 per eV per atom. So large a change may come from a sharp peak, and is then unreliable."]}, "run_times": {"this_property": ["r²SCAN single point with independent-particle optics (6 atoms, 1,008 k-points, 68 empty bands, k·p interpolation between the k-points, spin-polarised): 27 min on 4 vCPUs (Intel Xeon)."]}}